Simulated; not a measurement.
{"step": "Si–H → bare Si + H on a nearby anion", "site": "a dangling bond on Si, backed by three O", "place": "3.1 Å into the amorphous SiO₂ from interface 1, Si(001) under SiO₂", "stack": "SiO₂ on Si(001)", "series": ["the step X–H → bare X + H on a nearby anion (X is the site's own atom), at the dangling bonds in a stack of SiO₂ on Si(001)"], "model": "The clean cell has 258 atoms and is 12.2 × 12.2 Å in the plane. It repeats 18 Å of Si and 12 Å of amorphous SiO₂, with no vacuum. In the plane the Si has r²SCAN's lattice constant (a = 5.444 Å). The film is one small, fully bonded network of about 2.3 g/cm³, which stands in for the glass. The channel's atoms with one, two and three bonds to O number 2, 6 and 2 at interface 1, and 4, 5 and 2 at interface 2. The cell is one of 48 networks that were annealed by switching bonds under a model of springs, with six H atoms on chosen sorts of site. The learned potential PET-MAD relaxed the lowest, and r²SCAN chose among eight for a low energy, a clean gap, a small field in the channel and a usual density. The cell was aged until 47 anneals and pushes with PET-MAD proposed nothing that r²SCAN put 0.01 eV lower. r²SCAN then relaxed its atoms and its period. A real interface has many local structures, and this is only one.", "method": "Plane-wave PAW DFT in our DFT code, with waves that fade out about a cutoff of 510 eV and end at 561, the one k-point (¼, ¼, ¼) and 0.01 eV of Gaussian smearing. A model of springs sketched routes for this step, with its possible partners and the sides from which they meet. A learned potential followed those, and proposed 3 routes. The meta-GGA r²SCAN took a single point at each one's top, and relaxed the ends of each, with all atoms free in a fixed lattice. It ran a climbing-image nudged elastic band of five inner images on 3 of them, and the one with about the lowest top is given, with a preference for the named bonds and for low ends. The screened hybrid HSE06 then relaxed that route's ends and band again. The values in the double range-separated hybrid HISS are single points on HSE06's structures. The values in the GGA RPBE are single points on r²SCAN's structures. The periodic images of each stage's fitted dipole are removed by this study's own model of layered dielectrics. Every functional's start, top and end were solved with a search for lower electronic states. This is one step at one site of one model, and another mechanism can be lower. The energies have no vibrations, tunnelling or temperature.", "known_errors": "Against 10 measured activation energies of H₂'s reaction with dangling bonds and of the H's loss, with zero-point terms, HSE06 was 0.35 eV off on average (16% of their size). That missed our marks, but beat predicting no change between like cases. The others' mean misses were: HISS 0.36 eV (17%), r²SCAN 0.39 eV (18%). At the Si and Ge of a channel, its barriers counted from H₂ in the gas were on average 0.33 eV too low (21%), and its energies to free an H atom 0.48 eV too high (18%). Some of the measured barriers count from H₂ dissolved in the oxide, which could move that first error by 0.1 eV (6%) either way. Those are all in Si, SiGe, SiC or SiO₂, and no other material's, passivant's or step's energy was checked. In 162 cases drawn at random, a wider search from another seed found a top over 0.1 eV lower in r²SCAN for 11, by up to 1.05 eV (65% of its barrier). In 124 cases, VASP's r²SCAN barrier on the same structures differed by 0.01 eV on average (0.9%).", "conventions": "The reaction energy is the end's less the start's. Each is this route's own local minimum, with the reactants or the products side by side, and their lowest form can lie well under it. Atoms keep their numbers in the clean stack, but for added ones and the site's own H, which follow those, and z runs across the layers. Each near atom is given in one periodic image, so a bond may cross the cell's edge. An IAO charge is an atom's charge in our DFT code's intrinsic atomic orbitals.", "bonds_in_HSE06": {"broken": ["Si138–O176", "Si138–H259"], "formed": ["O176–H259"]}, "barrier_eV": {"HSE06": 3.58, "HISS": 3.87, "r²SCAN": 3.57, "RPBE": 3.31}, "reverse_barrier_eV": {"HSE06": 1.12, "HISS": 1.21, "r²SCAN": 0.96, "RPBE": 1.02}, "reaction_energy_eV": {"HSE06": 2.46, "HISS": 2.67, "r²SCAN": 2.6, "RPBE": 2.29}, "agreement_of_the_functionals": {"spread_of_the_barrier": "0.56 eV, or 16% of HSE06's barrier", "all_give_the_reaction_energy_one_sign": true}, "paths": {"HSE06": {"distance_along_it_angstrom": [0.0, 0.61, 1.21, 2.01, 2.67, 3.8, 3.85], "uncorrected_energy_eV": [0.0, 0.02, 0.05, 1.25, 3.58, 2.47, 2.47], "lengths_angstrom": {"Si138–O176": [1.64, 1.64, 1.64, 1.67, 1.92, 2.44, 2.46], "Si138–H259": [1.46, 1.46, 1.47, 1.48, 1.64, 2.73, 2.74], "O176–H259": [2.54, 2.54, 2.5, 1.93, 1.26, 0.97, 0.97]}}, "r²SCAN": {"distance_along_it_angstrom": [0.0, 0.63, 1.29, 1.91, 2.59, 3.19, 3.85], "uncorrected_energy_eV": [0.0, 0.01, 0.13, 1.23, 3.57, 2.78, 2.61], "lengths_angstrom": {"Si138–O176": [1.64, 1.64, 1.64, 1.66, 1.95, 2.28, 2.4], "Si138–H259": [1.46, 1.46, 1.46, 1.48, 1.64, 2.28, 2.7], "O176–H259": [2.54, 2.54, 2.43, 1.94, 1.25, 0.97, 0.97]}}}, "hydrogen's_vibrations_in_r²SCAN": {"moving_atoms_with_all_others_held": ["H259"], "harmonic_modes_per_cm": {"start": [814, 839, 2306], "top": ["1330i", 773, 1785], "end": [557, 1019, 3462]}, "zero_point_energy_to_add_eV": {"barrier": {"H": -0.087, "D": -0.061}, "reverse_barrier": {"H": -0.154, "D": -0.109}, "reaction_energy": {"H": 0.067, "D": 0.047}}}, "rates": {"about": "Estimates as (kT/h) exp(−barrier/kT), with any zero-point term above, and with no entropy or tunnelling. They are for atoms that already lie as at that end, so the supply of a reactant isn't in them. A barrier under 0.15 eV has none, nor has a path with no top between its ends, or an end that is held or that lies over a dip. The isotope ratio is from the harmonic partition functions of the modes above. An error of 0.1 eV is a factor of 18 at 125 °C, and of 6 at 400 °C.", "forward at 125 °C": {"log10_per_second": {"HSE06": -31.3, "HISS": -35.0, "r²SCAN": -31.2, "RPBE": -27.9}, "spread_in_decades": 7.1, "rate_over_that_with_D_for_every_moving_H": 2.2}, "forward at 400 °C": {"log10_per_second": {"HSE06": -13.0, "HISS": -15.2, "r²SCAN": -12.9, "RPBE": -11.0}, "spread_in_decades": 4.2, "rate_over_that_with_D_for_every_moving_H": 1.7}, "reverse at 125 °C": {"log10_per_second": {"HSE06": 0.7, "HISS": -0.4, "r²SCAN": 2.7, "RPBE": 2.0}, "spread_in_decades": 3.1, "rate_over_that_with_D_for_every_moving_H": 4.1}, "reverse at 400 °C": {"log10_per_second": {"HSE06": 5.9, "HISS": 5.2, "r²SCAN": 7.1, "RPBE": 6.7}, "spread_in_decades": 1.9, "rate_over_that_with_D_for_every_moving_H": 2.4}}, "electrons_in_HSE06": {"gap of Si, eV": 1.13, "start": {"iao_charges": {"H259": -0.15, "Si138": 1.56, "O176": -0.92}}, "top": {"iao_charges": {"H259": 0.24, "Si138": 1.11, "O176": -0.86}, "localised orbitals over the valence edge of Si": [{"eV": -1.16, "spin": "both", "filling": 1.0, "largest_shares": {"Si138": 0.15, "H259": 0.09, "O176": 0.08, "O241": 0.02}}]}, "end": {"iao_charges": {"H259": 0.4, "Si138": 0.9, "O176": -0.81}, "localised orbitals over the valence edge of Si": [{"eV": -1.34, "spin": "both", "filling": 1.0, "largest_shares": {"Si138": 0.39}}]}}, "ends_in_HSE06": {"start": [{"atom": "H259", "bonds_angstrom": {"Si138": 1.46}}, {"atom": "Si138", "bonds_angstrom": {"H259": 1.46, "O241": 1.616, "O177": 1.62, "O176": 1.642}, "bond_angles_degrees": [108.1, 108.2, 109.6, 109.7, 110.2, 111.0]}, {"atom": "O176", "bonds_angstrom": {"Si148": 1.636, "Si138": 1.642}, "bond_angles_degrees": [136.3]}], "end": [{"atom": "H259", "bonds_angstrom": {"O176": 0.97}}, {"atom": "Si138", "bonds_angstrom": {"O241": 1.641, "O177": 1.644}, "bond_angles_degrees": [101.9]}, {"atom": "O176", "bonds_angstrom": {"H259": 0.97, "Si148": 1.665}, "bond_angles_degrees": [115.4]}]}, "near_atoms_in_HSE06_angstrom": {"start": {"H259": [-0.91, -0.49, 1.04], "O176": [1.27, 0.52, 0.23], "Si138": [0.42, -0.1, 1.49], "O182": [-0.71, -0.67, -2.28], "Si148": [1.57, 2.01, -0.38], "O256": [-1.77, 1.44, -1.39], "O177": [0.31, 1.04, 2.63], "O241": [1.17, -1.38, 2.12], "O207": [0.16, 2.86, -0.35], "Si123": [-1.26, 0.78, -2.79], "Si166": [-1.45, 2.77, -0.55], "O183": [0.05, -3.07, -1.44], "H141": [-0.63, -3.53, 1.48], "Si122": [-0.2, -2.14, -2.78], "O247": [-2.26, 2.66, 0.85], "O232": [2.59, 2.79, 0.6], "Si124": [2.49, 1.73, -2.59], "Si157": [1.3, 1.83, 3.64], "O239": [3.84, -1.33, -1.43], "O140": [-1.33, -3.43, 2.14], "Si167": [2.2, -2.23, 3.01], "Si127": [3.4, -0.56, -2.83], "O208": [2.82, 1.77, 3.06], "Si145": [3.51, 2.7, 1.93]}, "top, those over 0.1 Å from the start": {"H259": [0.0, 0.0, 0.0], "O176": [1.15, 0.49, 0.09], "Si138": [0.21, -0.2, 1.61], "O241": [1.16, -1.34, 2.25], "H141": [-1.18, -2.74, 1.71], "O140": [-1.26, -3.49, 2.3]}, "end, those over 0.1 Å from the start": {"H259": [0.53, 0.02, -0.74], "O176": [1.07, 0.49, -0.09], "Si138": [-0.14, -0.34, 1.89], "O182": [-0.61, -0.61, -2.25], "Si148": [1.5, 2.04, -0.5], "O241": [1.09, -1.32, 2.37], "O207": [0.14, 2.96, -0.41], "H141": [-1.36, -2.6, 1.94], "O232": [2.54, 2.59, 0.59], "O140": [-1.31, -3.48, 2.33]}}, "other_routes_in_r²SCAN": ["Its top lies 0.14 eV over the given one's.", "Its top lies 0.15 eV over the given one's."], "run_times": ["r²SCAN relaxation in our DFT code (258 atoms): 66 s on 16 vCPUs (AMD EPYC).", "r²SCAN single point with a search for lower states in our DFT code, 4 runs (258 atoms): 119 to 496 s each on 16 vCPUs (AMD EPYC, Intel Xeon).", "sketches of the reaction's routes from a model of springs: 5 s on 2 vCPUs (AMD EPYC).", "searches for saddles and their ends with a learned potential, and not DFT (258 atoms): 28 s on one shared H100.", "r²SCAN single point in our DFT code, 3 runs (258 atoms): 59 to 86 s each on 16 vCPUs (Intel Xeon).", "r²SCAN relaxation of a reaction's end in our DFT code, 6 runs (258 atoms): 81 to 234 s each on 16 vCPUs (AMD EPYC, Intel Xeon).", "r²SCAN elastic band in our DFT code, 3 runs (258 atoms): 825 to 1,285 s each on 16 vCPUs (AMD EPYC, AMD EPYC 9755).", "HSE06 relaxation in our DFT code (258 atoms): 20 s on one H100.", "HSE06 single point with a search for lower states in our DFT code (258 atoms): 34 s on one H200.", "HSE06 relaxation of a reaction's end in our DFT code, 2 runs (258 atoms): 378 to 556 s each on 16 vCPUs (AMD EPYC 9755, Intel Xeon).", "HSE06 elastic band in our DFT code (258 atoms): 2,291 s on 32 vCPUs (AMD EPYC).", "HSE06 single point with a search for lower states in our DFT code, 3 runs (258 atoms): 483 to 738 s each on 32 vCPUs (AMD EPYC).", "HISS single point with a search for lower states in our DFT code, 3 runs (258 atoms): 652 to 873 s each on 32 vCPUs (AMD EPYC).", "HISS single point with a search for lower states in our DFT code (258 atoms): 60 s on one H200.", "RPBE single point with a search for lower states in our DFT code, 4 runs (258 atoms): 65 to 203 s each on 16 vCPUs (AMD EPYC, Intel Xeon).", "r²SCAN displacements of hydrogen in our DFT code, 3 runs (258 atoms): 421 to 579 s each on 16 vCPUs (Intel Xeon)."]}